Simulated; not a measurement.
{"property": "capture of carriers at a defect's level", "host": "wurtzite GaN", "formula": "GaN", "space_group": "P6_3mc", "defect": "Cd on a site of Ga next to Cd on a site of Ga", "symbol": "Cd_Ga–Cd_Ga", "level": "(+1/0)", "series": ["Capture at the levels of Cd_Ga–Cd_Ga in wurtzite GaN", "Capture at the (+1/0) level of Cd_Ga in wurtzite GaN, alone and with a neighbouring defect"], "method": "Every value is calculated by DFT, and not measured, in our plane-wave PAW DFT code. Each is under its method's name: the screened hybrid HSE06; DD-r²SCAN, which is r²SCAN with a share of 1/ε∞ = 0.184 of unscreened exact exchange; the middle-range hybrid HISS; or plain r²SCAN, whose gap is too narrow. The cell has 156 sites, on r²SCAN's lattice, with one mean-value k-point and smooth cutoffs centred on 480 eV (HSE06 and HISS) and 510 eV (DD-r²SCAN and r²SCAN). Each charge's start came from a search of many sites, shapes and spins in r²SCAN and HSE06, on an earlier build. HSE06 relaxed those starts. To find two states that a downhill path joins, one charge's structure is then given the other charge and relaxed. Each method relaxed both states at those spins, and followed each along the line through the minima, with closed shells kept unpolarised. Lower electronic states were searched for at both minima's structures, and not at the other points. The points take a looser SCF tolerance than the default, which moved a test's energy by under 0.2 meV. Where the carrier leaves its orbital on the defect, the difference of the two curves is extended as a straight line. Levels have Kumagai and Oba's correction (Phys. Rev. B 89, 195205), and count from that method's own band edges. The ions beyond the cell are added, as a second vibration that a point charge displaces, to the relaxation energies, Huang–Rhys factors, light, barriers and cross-sections. Cross-sections follow Alkauskas, Yan and Van de Walle (Phys. Rev. B 90, 075202), on each method's anharmonic curves. All take HSE06's electron–phonon coupling with the bands within 26 meV of the edge, uncorrected for the cell's charge, and a point charge's Sommerfeld factor at HSE06's harmonic mean mass. That analysis is by our own code. There is no spin–orbit coupling, dispersion term, vibrational entropy or narrowing of the gap by vibrations.", "lab_check": {"result": "This kind missed most of the marks that were set before it was compared with measurements. Only its levels passed. The figures are HSE06's, mostly for Si, Ge and GaN, and no gate oxide or silicon nitride was checked.", "levels": "Passed in HSE06 and DD-r²SCAN, and missed in the other two. 55 of 57 were found, and missed by 0.13 eV on average (10% of the gap), and by up to 0.67. DD-r²SCAN's missed by 0.13, HISS's by 0.18 and r²SCAN's by 0.28. Differences within a host missed by 0.14 eV, which is 90% of their mean size, though those over 0.2 eV had the right sign in 93% of pairs. The only three in oxides (Ga₂O₃ and ZnO) were all about 0.4 eV too shallow (34 to 71% of their depth). HSE06's gaps of GaN and AlN are 8% too narrow, and the other hybrids' 5 to 16% too wide. Oxides' gaps may be further off.", "relaxation_energies": "Missed. 20 were too large by 0.17 eV on average (53% of the measured mean), as an offset and not a factor, and the other hybrids' were larger still. In GaN about 0.07 eV of that comes from how the measured ones are defined. Changes within a host were good to 28%, and those over 0.1 eV had the right sign in 96% of pairs. Ten phonon energies were 37% too low, largely as they leave out the ions beyond the cell.", "light": "Missed. All 16 energies were too low, by 0.45 eV on average (17%; DD-r²SCAN's missed by 12% and HISS's by 11%) and by up to 1.3 in ZnO, though changes over 0.2 eV within a host all had the right sign. Ten widths in GaN were within 11% on average, but their order was unreliable.", "cross_sections": "Missed badly. 30 of 44 got a value. The 16 that release under three times their relaxation energy were off by a median factor of 10, and by up to 10⁵. The other 14 were off by a median factor of about 6,000, and by up to 10¹⁰ or more, nearly all too low, as were all 7 at attractive centres.", "barriers": "Missed. The cross-sections' own had a value for only 11, which missed by 0.02 eV on average, or as much as their size. Of the 16 classical barriers on the curves, 8 were under 0.1 eV, and the rest were 0.12 to 2.3 eV. So a high barrier or a small cross-section here doesn't show that the real capture is slow."}, "known_error": "A random sample, of 69 levels of 25 defects, was repeated in HSE06 in a cell about twice as large, at one k-point. In gaps over 2 eV the levels moved by 0.3% of the gap on average, the relaxation energies by 1.5% of their mean and the barriers by 5% of theirs. In narrower gaps those were 1.3%, 7% and 27%, the last mostly in a few cases. Cross-sections typically moved under twofold, but at worst by over 10⁵ (in Ge). By the later, fuller set of those repeats, about one in nine distances between the minima, and one in seven Huang–Rhys factors, moved by 10% or more. Searching 26 crossings in all coordinates changed their barriers by about 20% of their mean, and lowered 5 by over 0.1 eV. In a small cell, VASP's HSE06 repeated 172 sums of the two relaxation energies to 0.3% of their mean in the wider gaps, and to 0.5% in the narrower. In one more it ended in another electronic state, and was 55% higher. A barrier that rests on an extended curve is rough. Searching 61 defects again, with three times the random moves, found a lower state at 7 of their 183 stable charges (4%).", "definitions": "Q is the mass-weighted distance along the straight line from the higher charge's minimum (x = 0) to the lower's (x = 1). A charge's relaxation energy is its energy at the other's structure above its own minimum. Its phonon energy is from the cell's curvature along Q about that minimum, and its Huang–Rhys factor counts the phonons in its relaxation. A barrier on the curves is the least classical energy at which the two states meet, with the carrier at its band's edge. Tunnelling or a crossing off the line can make a real activation energy far lower, and a repulsive centre's field adds to it. Marcus's is (released − λ)²/4λ, for the mean relaxation energy λ, where the two are within twofold. A capture is inverted if it releases more than the final charge's relaxation energy. Light's energies are vertical ones, between the level and that band's edge. They're given where they lie in the gap and both charges keep the carrier on the defect, and don't show that it glows. A width is at half height, for a Gaussian. It takes one vibration along the line for all those in the cell, and so is narrower than they would give wherever soft and stiff ones both take part. A cross-section is for direct capture by many phonons alone, into one final structure, and is the coefficient over √(3kT/m), with the density-of-states mass. It leaves out capture through excited or hydrogen-like states, other vibrations, Auger capture and light, so a real one can be far larger. The carrier is taken to be in its band, though many oxides trap holes by themselves. A host's atom between the sites, with an empty site beside it, has sometimes just swung aside by about 1 Å, with its bonds whole. A small v is a vacancy.", "notes_with_values_in_HSE06_unless_they_name_another_method": ["Some of these results are doubtful; see the notes after them."], "band_gap_eV": {"HSE06": 3.21, "DD-r²SCAN": 3.69, "HISS": 4.06, "r²SCAN": 2.36}, "level_above_valence_band_eV": {"HSE06": 0.07, "DD-r²SCAN": 0.3, "HISS": 0.28, "r²SCAN": -0.17}, "distance_between_the_minima_u½Å": {"HSE06": 1.27, "DD-r²SCAN": 1.4, "HISS": 1.82, "r²SCAN": 0.57}, "longest_move_of_an_atom_Å": {"HSE06": 0.06, "DD-r²SCAN": 0.07, "HISS": 0.11, "r²SCAN": 0.03}, "part_of_each_relaxation_energy_from_ions_beyond_the_cell_eV": 0.14, "states": [{"charge": 1, "net_spin_μB": 3, "structure_in_HSE06": "One Cd lies on a 4-fold site of Ga, with 4 N at 2.11 to 2.20 Å. One Cd lies on a 4-fold site of Ga, with 4 N at 2.12 to 2.24 Å. Those two atoms are 3.17 Å apart.", "relaxation_is_a_rough_one_from_an_extended_curve_in": "HSE06 and DD-r²SCAN", "relaxation_energy_eV": {"HSE06": 0.3, "DD-r²SCAN": 0.33, "HISS": 0.45, "r²SCAN": 0.17}, "phonon_energy_meV": {"HSE06": 29, "DD-r²SCAN": 29, "HISS": 29, "r²SCAN": 25}, "Huang_Rhys_factor": {"HSE06": 7.0, "DD-r²SCAN": 8.1, "HISS": 12.0, "r²SCAN": 2.5}}, {"charge": 0, "net_spin_μB": 2, "structure_in_HSE06": "One Cd lies on a 4-fold site of Ga, with 4 N at 2.15 to 2.20 Å. One Cd lies on a 4-fold site of Ga, with 4 N at 2.12 to 2.23 Å. Those two atoms are 3.21 Å apart.", "relaxation_energy_eV": {"HSE06": 0.34, "DD-r²SCAN": 0.41, "HISS": 0.6, "r²SCAN": 0.17}, "phonon_energy_meV": {"HSE06": 33, "DD-r²SCAN": 35, "HISS": 35, "r²SCAN": 28}, "Huang_Rhys_factor": {"HSE06": 7.5, "DD-r²SCAN": 9.2, "HISS": 14.0, "r²SCAN": 2.7}}], "electron_capture": {"reaction": "Cd_Ga–Cd_Ga(+1) + e⁻ → Cd_Ga–Cd_Ga(0)", "centre": "attractive", "energy_released_eV": {"HSE06": 3.14, "DD-r²SCAN": 3.39, "HISS": 3.78, "r²SCAN": 2.53}, "barrier_rests_on_an_extended_curve_in": "HSE06, DD-r²SCAN, HISS and r²SCAN", "barrier_on_the_curves_eV": {"HSE06": "over 2.5", "DD-r²SCAN": "over 2.5", "HISS": "over 2.5", "r²SCAN": "over 2.5"}, "Marcus's_barrier_eV": {"HSE06": "over 2.5", "DD-r²SCAN": "over 2.5", "HISS": "over 2.5", "r²SCAN": "over 2.5"}, "emitted_light_eV": {"HSE06": 2.8, "DD-r²SCAN": 2.98, "HISS": 3.19, "r²SCAN": 2.36}, "its_width_at_0_K_eV": {"HSE06": 0.32, "DD-r²SCAN": 0.35, "HISS": 0.4, "r²SCAN": 0.28}, "doubts_on_the_cross_section": "In HSE06 the capture releases over three times its relaxation energy, where one vibration gives far too little, and other routes usually take over. The coupling along the line is very weak, as it is where symmetry forbids it, so other vibrations, or a band just past the edge, may carry the capture. An attractive centre often captures much faster through its hydrogen-like states.", "direct_multiphonon_cross_section_at_300_K_cm²": {"HSE06": "under 1e-24", "DD-r²SCAN": "under 1e-24", "HISS": "under 1e-24", "r²SCAN": "under 1e-24"}, "in_HSE06": {"coupling_eV_per_u½Å": 0.0005, "coupling_taken_at": "Cd_Ga–Cd_Ga(+1)", "Sommerfeld_factor_at_300_K": 7.4}}, "hole_capture": {"reaction": "Cd_Ga–Cd_Ga(0) + h⁺ → Cd_Ga–Cd_Ga(+1)", "centre": "neutral", "energy_released_eV": {"HSE06": 0.07, "DD-r²SCAN": 0.3, "HISS": 0.28, "r²SCAN": -0.17}, "barrier_rests_on_an_extended_curve_in": "DD-r²SCAN", "barrier_on_the_curves_eV": {"HSE06": 0.05, "DD-r²SCAN": 0.0, "HISS": 0.02}, "Marcus's_barrier_eV": {"HSE06": 0.05, "DD-r²SCAN": 0.0, "HISS": 0.03, "r²SCAN": 0.17}, "absorbed_light_that_frees_the_carrier_eV": {"HSE06": 0.41, "DD-r²SCAN": 0.71, "HISS": 0.87}, "direct_multiphonon_cross_section_at_300_K_cm²": {"HSE06": 2.9e-15, "DD-r²SCAN": 2.5e-14, "HISS": 1.7e-14, "r²SCAN": 5.2e-18}, "its_range_among_the_hybrids_in_decades": 0.9, "in_HSE06": {"coupling_eV_per_u½Å": 0.053, "coupling_taken_at": "Cd_Ga–Cd_Ga(+1)", "Sommerfeld_factor_at_300_K": 1.0, "coefficient_at_300_K_cm³_per_s": 2.9e-08, "cross_section_cm²": {"150 K": 3.5e-15, "450 K": 2.8e-15}, "its_activation_energy_near_300_K_eV": 0.0}}, "agreement_between_methods": {"the_level_lies": {"in the gap's lower half": "HSE06, DD-r²SCAN and HISS", "outside the gap": "r²SCAN"}, "the_lower_barrier_on_the_curves_is": {"the hole's": "HSE06, DD-r²SCAN, HISS and r²SCAN"}, "the_electron's_capture_is": {"inverted": "HSE06, DD-r²SCAN, HISS and r²SCAN"}, "the_hole's_capture_is": {"not inverted": "HSE06, DD-r²SCAN, HISS and r²SCAN"}, "range_of_λ_among_the_hybrids_as_percent_of_its_mean": 50}, "atoms_in_HSE06": {"orbital_that_takes_the_carrier": "By Löwdin's projections at x = 0.5 and one k-point, which can make like atoms differ, it has 27% on N6 (mostly p) and 24% on N5 (mostly p), and 9% on the half of the atoms that is furthest from the defect.", "bonds_and_near_distances_that_change_most_Å_from_+1_to_0": ["N4–Cd1 2.146 → 2.201", "Ga2–N6 1.949 → 1.897", "N5–Ga1 1.947 → 1.896", "N6–Cd1 2.204 → 2.155", "N1–Cd1 2.113 → 2.150", "Ga4–N6 1.930 → 1.900"], "columns": "atom | place at x = 0, in Å from the defect's middle | move to x = 1, in Å | moments at x = 0 and 1, in μB | Bader charges likewise", "nearest_atoms": ["Cd1 | 0.76 -0.47 -1.31 | 0.05 -0.02 -0.03 | 0.12 0.06 | 1.04 1.03", "Cd2 | -0.76 0.47 1.31 | -0.01 -0.01 -0.02 | 0.12 0.11 | 1.04 1.04", "N1 | -0.96 0.54 -2.00 | -0.01 -0.01 0.01 | 0.04 0.03 | -1.62 -1.63", "N2 | -0.78 2.46 0.57 | 0.00 0.01 0.00 | 0.06 0.06 | -1.61 -1.62", "N3 | -0.76 0.38 3.45 | 0.00 0.01 -0.01 | 0.17 0.16 | -1.56 -1.57", "N4 | 1.03 -0.65 0.81 | -0.01 0.00 0.03 | 0.49 0.54 | -1.33 -1.31", "N5 | 0.86 -2.55 -1.99 | -0.03 -0.01 0.01 | 0.34 0.06 | -1.46 -1.63", "N6 | 2.62 0.49 -2.00 | -0.01 0.02 0.02 | 0.40 0.06 | -1.43 -1.62", "N7 | -2.57 -0.62 0.58 | 0.00 0.00 0.00 | 0.47 0.42 | -1.38 -1.41", "Ga1 | -0.79 -3.29 -1.27 | 0.02 -0.01 -0.02 | 0.01 0.00 | 1.69 1.69", "Ga2 | 2.43 2.29 -1.27 | 0.02 -0.01 -0.02 | 0.01 0.00 | 1.69 1.69", "Ga3 | 2.44 0.41 -3.94 | 0.00 0.01 0.05 | 0.01 0.00 | 1.69 1.69", "Ga4 | 4.08 -0.54 -1.27 | -0.03 0.03 -0.02 | 0.01 0.00 | 1.70 1.70"]}, "curves_in_HSE06": {"columns": "x | Q in u½Å | the cell's energy in eV above its own minimum, of Cd_Ga–Cd_Ga(+1) | of Cd_Ga–Cd_Ga(0). Brackets mark a point that the curve leaves out, as one charge's electrons are changing their state there or before it, and a dash one that wasn't obtained.", "points": ["-4.07 | -5.16 | 2.598 | –", "-2.96 | -3.75 | 1.394 | –", "-1.91 | -2.42 | 0.593 | –", "-0.93 | -1.18 | 0.142 | (0.437)", "0.00 | 0.00 | 0.000 | 0.198", "0.25 | 0.32 | 0.010 | 0.115", "0.50 | 0.63 | 0.040 | 0.052", "0.75 | 0.95 | 0.088 | 0.013", "1.00 | 1.27 | (0.151) | 0.000", "1.82 | 2.30 | (0.390) | 0.147", "2.64 | 3.34 | – | 0.610", "3.46 | 4.39 | – | 1.409", "4.32 | 5.46 | – | 2.609"]}, "host_crystal": {"primitive_cell_Å": ["3.1839 0.0000 0.0000", "-1.5920 2.7574 0.0000", "0.0000 0.0000 5.1846"], "supercell_matrix": [[3, -1, 1], [-2, -3, 2], [1, -2, -2]], "nearest_image_Å": 12.6, "means_over_directions_in_r²SCAN": {"optical_permittivity": 5.43, "static_permittivity": 9.95, "mean_longitudinal_optical_phonon_meV": 91}, "masses_of_one_band_and_valley_in_HSE06": {"electron": {"density_of_states": 0.2, "harmonic_mean": 0.2}, "hole": {"density_of_states": 1.4, "harmonic_mean": 0.51}}}, "notes_on_the_results": {"notes_with_values_in_HSE06_unless_they_name_another_method": ["In the search for starts Cd_Ga–Cd_Ga(+1) had another spin within 0.1 eV, so its spin is undecided.", "In r²SCAN the search's lowest Cd_Ga–Cd_Ga(+1) had a net spin of 1 μB, but that method's values here are at HSE06's spin.", "In r²SCAN the level lies outside the gap, so one of the two charges would give up its carrier to a band."]}, "run_times": ["HSE06 relaxation and search for lower electronic states in our DFT code, 3 runs (156 atoms): 32 to 47 s each on one H100.", "HSE06 in our DFT code: both charges' relaxations, the points of both curves, and the searches for lower electronic states (156 atoms): 218 s on one H100.", "HSE06 relaxation of the perfect supercell, and band edges in the primitive cell, in our DFT code (156 atoms): 19 s on one H200.", "HSE06 electron–phonon couplings with the band edges in our DFT code (156 atoms): 171 s on one H100.", "DD-r²SCAN in our DFT code: both charges' relaxations, the points of both curves, and the searches for lower electronic states (156 atoms): 303 s on one H100.", "DD-r²SCAN relaxation of the perfect supercell, and band edges in the primitive cell, in our DFT code (156 atoms): 17 s on one H200.", "HISS in our DFT code: both charges' relaxations, the points of both curves, and the searches for lower electronic states (156 atoms): 293 s on one H100.", "HISS relaxation of the perfect supercell, and band edges in the primitive cell, in our DFT code (156 atoms): 28 s on one H200.", "r²SCAN in our DFT code: both charges' relaxations, the points of both curves, and the searches for lower electronic states (156 atoms): 883 s on 32 vCPUs (AMD EPYC 9755).", "r²SCAN relaxation of the perfect supercell, and band edges in the primitive cell, in our DFT code (156 atoms): 12 s on one H200."]}